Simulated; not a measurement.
{"material": "amorphous Si₇₀B₃₀ oxide", "family": "silicate glasses and oxynitrides", "design": {"base": "Si", "second": "B", "second_percent": 30, "third": null, "third_percent": 0, "fourth": null, "fourth_percent": 0, "nitrogen": 0}, "nominal_atomic_percent": {"B": 10.53, "O": 64.91, "Si": 24.56}, "method": "One cell of this glass, which learned potentials quenched from the melt and DFT then relaxed. One cell's values scatter about the glass's. Springs kept the hot anions from pairing. So fast a quench leaves more disorder than a real glass has, and the composition may really crystallise or unmix. VASP then calculated the cells in r²SCAN+rVV10 at one k-point, without spin. A cell counts as relaxed if no force is over 0.15 eV/Å. A learned potential proposes how the ions follow a strain or a field, and directions in which it slides are pinned. That can leave one cell's modulus a fifth too high. The moduli are Voigt's averages, an upper bound. Neighbours are counted within 1.32 times the cation's usual distance to its three nearest anions, and their means are over the cations. The mean bond length averages each kind of bond's median. The formation energy is from the elements' crystals and molecules, whose runs had their own cutoff and k-meshes, with no correction. The electrons' responses are plain r²SCAN's. The spectrum is of independent electrons on a finer mesh, with the empty bands raised by HSE06's shift. Tauc's line is fitted where α is 30,000 to 200,000 per cm, and no gap is given where it ends well below the cells' lowest transitions. The index is at 633 nm, from ε∞ in a finite field, with that spectrum's dispersion.", "check_against_measurements": {"summary": "Against measurements on dense films and bulk glasses of oxides and oxynitrides, this method's mean error, and its root-mean-square error in a change, were: density 1% low and 5% (45 cases); Young's modulus 18% low and 21% (29 cases); index 1% high and 3% (34 cases); dielectric constant κ 3% low and 37% (76 cases); Tauc gap 13% low and 23% (31 cases, and 1 with no value). Over amorphous materials of all sorts, they were 1% high and 2% for 50 bond lengths, and 1% high and 13% for 53 coordination numbers. No formation energy or thermal conductivity was compared.", "properties": {"density": {"bar": "met", "least_change_taken_as_resolved": "12%"}, "Young's modulus": {"bar": "missed, with an error in a change of 21% (23% among films), against a bar of 11% and 64% for predicting no change", "least_change_taken_as_resolved": "26%"}, "refractive index": {"bar": "missed, with an error in a change of 4.1% among films, against a bar of 3.5% and 19% for predicting no change", "least_change_taken_as_resolved": "7%"}, "dielectric constant κ": {"bar": "missed, with an error in a change of 37% (45% among films), against a bar of 15% and 90% for predicting no change", "least_change_taken_as_resolved": "45%"}, "Tauc gap": {"bar": "missed, with an error in a change of 23%, against a bar of 9% and 39% for predicting no change", "least_change_taken_as_resolved": "26%"}, "mean bond length": {"bar": "missed, with an error in a change of 2.7% among films, against a bar of 2% and 22% for predicting no change", "least_change_taken_as_resolved": "4%"}, "mean coordination number": {"bar": "missed, with an error in a change of 13% (15% among films), against a bar of 10% and 69% for predicting no change", "least_change_taken_as_resolved": "17%"}}}, "atoms_in_the_cell": {"B": 12, "O": 66, "Si": 24}, "density_g_per_cm3": 2.15, "youngs_modulus_gpa": 58.035, "mean_coordination": 3.639, "mean_bond_length_angstrom": 1.55, "formation_energy_ev_per_atom": -2.848, "bulk_modulus_gpa": 31.424, "shear_modulus_gpa": 24.34, "failures": [], "structure_from_the_learned_potential": {"cubic_cell_side_angstrom": 11.261, "positions_angstrom": {"B": [[0.111, 0.3, 4.967], [10.937, 7.99, 9.354], [0.067, 9.163, 5.371], [5.093, 7.019, 7.306], [5.534, 2.843, 0.616], [5.58, 6.521, 2.932], [7.807, 0.569, 10.713], [8.992, 8.345, 5.71], [0.802, 10.193, 9.749], [1.692, 6.428, 8.973], [1.638, 1.22, 9.457], [1.616, 9.01, 0.665]], "O": [[7.698, 6.29, 8.658], [5.647, 5.342, 3.62], [9.182, 3.707, 1.147], [4.599, 0.597, 5.668], [3.826, 10.214, 3.638], [0.815, 7.911, 0.761], [7.894, 8.092, 4.954], [9.103, 7.947, 7.009], [4.703, 5.845, 7.852], [5.363, 5.904, 10.399], [5.732, 1.998, 11.015], [5.728, 9.538, 5.354], [3.54, 0.516, 1.553], [8.714, 1.307, 0.177], [8.879, 1.902, 7.321], [0.139, 9.241, 9.053], [0.85, 3.332, 2.794], [7.282, 10.696, 0.019], [3.351, 4.183, 3.136], [1.701, 5.925, 7.711], [9.987, 9.052, 5.114], [5.751, 7.693, 3.57], [0.988, 1.113, 1.381], [2.593, 9.227, 1.587], [5.501, 10.745, 7.804], [1.852, 5.664, 5.15], [0.811, 0.179, 9.169], [7.634, 0.877, 9.391], [6.067, 0.213, 3.541], [5.359, 3.765, 1.508], [0.79, 1.005, 4.018], [4.76, 8.198, 7.923], [2.553, 1.096, 10.463], [9.471, 4.924, 10.086], [3.809, 3.939, 9.33], [1.651, 5.409, 1.394], [5.541, 2.762, 3.947], [1.63, 2.388, 8.736], [7.225, 8.886, 8.559], [10.2, 0.74, 5.476], [2.962, 3.757, 6.85], [9.99, 1.672, 2.525], [2.823, 6.365, 9.744], [5.8, 7.0, 6.145], [0.479, 6.89, 3.162], [0.83, 8.038, 5.49], [6.309, 1.909, 7.33], [5.329, 6.514, 1.6], [0.665, 10.376, 5.367], [7.655, 5.725, 0.55], [6.767, 8.09, 0.087], [9.418, 4.859, 7.423], [1.433, 9.947, 10.941], [2.712, 3.0, 0.949], [9.53, 3.376, 5.226], [0.519, 6.932, 9.452], [7.749, 1.552, 4.933], [0.431, 3.95, 6.513], [9.583, 7.844, 9.521], [5.19, 9.752, 1.407], [3.872, 1.562, 7.996], [5.148, 9.629, 10.071], [7.452, 2.098, 2.338], [10.478, 5.883, 5.223], [7.59, 3.582, 8.879], [10.309, 6.045, 1.076]], "Si": [[7.594, 2.062, 8.295], [3.782, 10.241, 2.018], [6.289, 6.557, 0.302], [5.028, 10.76, 4.563], [5.668, 9.369, 8.569], [9.16, 5.132, 0.399], [8.376, 7.761, 8.443], [9.104, 1.888, 5.724], [6.294, 8.068, 5.039], [6.727, 1.669, 3.707], [3.098, 2.94, 8.257], [6.115, 9.584, 0.106], [2.134, 4.023, 2.071], [1.793, 4.816, 6.54], [4.951, 3.986, 3.095], [0.592, 6.623, 4.737], [5.075, 0.888, 7.189], [8.537, 4.888, 8.764], [10.248, 4.53, 6.096], [0.321, 1.795, 2.695], [2.463, 1.404, 0.759], [4.186, 5.524, 9.361], [8.835, 2.185, 1.514], [0.497, 6.549, 1.584]]}}, "structure_relaxed_by_dft": {"cubic_cell_side_angstrom": 11.284, "positions_angstrom": {"B": [[0.115, 0.302, 4.971], [10.945, 8.009, 9.38], [0.073, 9.175, 5.374], [5.093, 7.037, 7.321], [5.554, 2.844, 0.615], [5.605, 6.537, 2.931], [7.818, 0.576, 10.737], [9.013, 8.357, 5.75], [0.791, 10.214, 9.771], [1.687, 6.433, 8.985], [1.649, 1.221, 9.479], [1.62, 9.027, 0.667]], "O": [[7.71, 6.304, 8.677], [5.658, 5.353, 3.619], [9.175, 3.727, 1.147], [4.611, 0.599, 5.681], [3.836, 10.238, 3.646], [0.832, 7.916, 0.772], [7.908, 8.099, 5.004], [9.131, 7.962, 7.051], [4.705, 5.859, 7.869], [5.369, 5.919, 10.416], [5.741, 2.002, 11.032], [5.749, 9.563, 5.352], [3.551, 0.527, 1.568], [8.718, 1.321, 0.184], [8.887, 1.902, 7.333], [0.105, 9.27, 9.086], [0.863, 3.339, 2.791], [7.293, 10.723, 0.019], [3.369, 4.185, 3.131], [1.692, 5.927, 7.721], [10.007, 9.065, 5.152], [5.793, 7.707, 3.57], [0.998, 1.121, 1.376], [2.603, 9.258, 1.584], [5.508, 10.761, 7.813], [1.854, 5.658, 5.158], [0.82, 0.181, 9.187], [7.646, 0.888, 9.414], [6.075, 0.222, 3.549], [5.386, 3.762, 1.513], [0.783, 1.012, 4.014], [4.778, 8.21, 7.961], [2.567, 1.091, 10.486], [9.486, 4.929, 10.099], [3.822, 3.943, 9.349], [1.661, 5.417, 1.392], [5.562, 2.772, 3.956], [1.64, 2.4, 8.77], [7.235, 8.905, 8.582], [10.232, 0.748, 5.494], [2.965, 3.761, 6.868], [10.018, 1.688, 2.513], [2.822, 6.362, 9.757], [5.78, 7.027, 6.148], [0.467, 6.875, 3.166], [0.837, 8.045, 5.481], [6.314, 1.909, 7.353], [5.352, 6.527, 1.596], [0.671, 10.392, 5.355], [7.675, 5.756, 0.531], [6.766, 8.114, 0.073], [9.434, 4.867, 7.44], [1.422, 9.96, 10.963], [2.724, 3.005, 0.945], [9.55, 3.379, 5.243], [0.519, 6.96, 9.454], [7.773, 1.545, 4.94], [0.43, 3.951, 6.532], [9.591, 7.85, 9.564], [5.2, 9.781, 1.41], [3.875, 1.562, 8.011], [5.159, 9.672, 10.092], [7.474, 2.105, 2.351], [10.504, 5.891, 5.248], [7.599, 3.591, 8.889], [10.337, 6.048, 1.065]], "Si": [[7.605, 2.067, 8.312], [3.792, 10.268, 2.024], [6.301, 6.577, 0.29], [5.04, 10.784, 4.572], [5.678, 9.393, 8.592], [9.174, 5.148, 0.39], [8.389, 7.779, 8.477], [9.125, 1.886, 5.738], [6.308, 8.086, 5.049], [6.746, 1.674, 3.718], [3.106, 2.944, 8.276], [6.124, 9.613, 0.107], [2.148, 4.03, 2.067], [1.793, 4.817, 6.555], [4.97, 3.993, 3.098], [0.597, 6.621, 4.743], [5.08, 0.887, 7.207], [8.548, 4.898, 8.777], [10.268, 4.534, 6.115], [0.327, 1.803, 2.689], [2.476, 1.406, 0.757], [4.193, 5.53, 9.379], [8.85, 2.201, 1.518], [0.501, 6.553, 1.584]]}}, "run_times": ["melt and quench on the learned potential PET-MAD-S 1.6, 6 runs (97 to 102 atoms): 3,281 to 6,959 s each on 4 vCPUs (AMD EPYC, Intel Xeon).", "r²SCAN+rVV10 relaxation in VASP, 6 runs (97 to 102 atoms): 223 to 383 s each on 16 vCPUs (AMD EPYC, Intel Xeon).", "r²SCAN response to a field in VASP, 4 runs (97 atoms): 559 to 1,445 s each on 16 vCPUs (AMD EPYC, Intel Xeon).", "r²SCAN response to a field in VASP (again, by damped steps, as the Born charges had missed their sum rule), 3 runs (97 atoms): 922 to 2,147 s each on 16 vCPUs (AMD EPYC, Intel Xeon).", "r²SCAN+rVV10 force constants in VASP, 4 runs (97 atoms): 377 to 659 s each on 16 vCPUs (AMD EPYC, Intel Xeon).", "r²SCAN+rVV10 elastic constants in VASP, 5 runs (97 to 102 atoms): 643 to 1,314 s each on 16 vCPUs (AMD EPYC, Intel Xeon).", "HSE06 levels in VASP, 4 runs (97 atoms): 81 to 156 s each on 16 vCPUs (AMD EPYC, Intel Xeon).", "r²SCAN optical spectrum in VASP, 4 runs (97 atoms): 311 to 450 s each on 16 vCPUs (Intel Xeon).", "r²SCAN+rVV10 elastic constants in VASP, with no result: 606 s on 16 vCPUs (Intel Xeon)."]}